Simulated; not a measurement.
{"formula": "LaPt3Ga4", "space_group": "P4/mmm", "property": "relaxed structure and formation energy", "method": {"name": "r²SCAN", "program": "our DFT code", "known_error": "On alloys and other crystals with few anions or none in our tests, it missed measured formation enthalpies by 0.05 eV per atom and volumes by 1.5% on average. Its competing phases and elements may have used any of our builds. Put on one zero, their energies agreed within 0.13 meV per atom in nine of ten, but about one magnetic run in fifty ended in another state."}, "notes": ["A learned potential took the relaxation's first steps, and DFT finished it. No distortion of lower symmetry was looked for, except any that an order of spins or orbitals brings, so the crystal may be unstable against one.", "The values with spin–orbit coupling rest on a further run, with no atom moved. All the others leave it out. In our tests on six compounds, our DFT code and VASP differed by 0.01 eV per atom on average in the coupling's effect on the formation energy.", "The hull is built from a list of measured and predicted phases of these elements, in the same method. Most of those were relaxed by a learned potential and then loosely by DFT, which in a few left the potential's cell as it was.", "In our tests the cohesive energies of 22 transition metals missed by 0.4 eV per atom on average, and a compound carries its elements' errors in proportion.", "The states at the Fermi level are averaged over about 0.1 eV.", "A label such as Pt1 counts that element's sites, in the structure's order.", "The formation energy is relative to double hcp La, fcc Pt and α-Ga.", "Our list of phases has no other structure of this formula, so none was compared."], "structure": {"cell": {"a": 4.243, "c": 8.409}, "sites": [["La", "1a", 0, 0, 0], ["Pt", "1b", 0, 0, 0.5], ["Pt", "2h", 0.5, 0.5, 0.1617], ["Ga", "4i", 0, 0.5, 0.3279]], "relaxed_in": "r²SCAN", "before_relaxation": {"source": "a calculated one from the Alexandria database", "space_group": "P4/mmm", "cell": {"a": 4.288, "c": 8.444}, "sites": [["La", "1a", 0, 0, 0], ["Pt", "1b", 0, 0, 0.5], ["Pt", "2h", 0.5, 0.5, 0.1604], ["Ga", "4i", 0, 0.5, 0.327]]}}, "values": {"formation_energy_eV_per_atom": -0.887, "energy_above_hull_meV_per_atom": 31, "cohesive_energy_eV_per_atom": 4.93, "band_gap_eV": 0.0, "states_at_fermi_level_per_eV_per_atom": 0.48, "unenhanced_sommerfeld_coefficient_mJ_per_K2_per_mol_of_atoms": 1.13, "density_g_per_cm3": 11.0, "volume_Å3_per_atom": 18.92, "magnetic_order": "none", "formation_energy_with_spin_orbit_eV_per_atom": -0.869, "band_gap_with_spin_orbit_eV": 0.0, "states_at_fermi_level_with_spin_orbit_per_eV_per_atom": 0.49, "dimensions_of_bonding": 3, "is_polar": false, "nearest_neighbours_Å": {"Pt–Ga": 2.54, "La–Pt": 3.29}, "neighbours": {"La": "8 Pt at 3.29 Å and 8 Ga at 3.48 Å", "Pt1": "8 Ga at 2.57 Å [cube]", "Pt2": "4 Ga at 2.54 Å, 1 Pt at 2.72 Å and 4 La at 3.29 Å", "Ga": "4 Pt (2 at 2.54 and 2 at 2.57 Å), 5 Ga (1 at 2.89 and 4 at 3.00 Å) and 2 La at 3.48 Å"}, "lowest_mixture_of_other_formulas": [{"formula": "LaPt3Ga5", "space_group": "Pnma", "share_of_atoms": 0.562, "formation_energy_eV_per_atom": -0.878, "structure_is_by_analogy": true}, {"formula": "LaPt2Ga2", "space_group": "P4/nmm", "share_of_atoms": 0.312, "formation_energy_eV_per_atom": -1.074, "structure_is_by_analogy": true}, {"formula": "PtGa", "space_group": "P6_3/mmc", "share_of_atoms": 0.125, "formation_energy_eV_per_atom": -0.708, "structure_is_from": "Alexandria"}], "energy_above_that_mixture_meV_per_atom": 31}, "repeats": [{"of": "relaxation and ground state", "report": ["VASP relaxed LaPt₃Ga₄ again in r²SCAN, from our DFT code's structure but with its own starting spins, with VASP's own PAW files and energies of the elements. Our DFT code's values are in brackets.", "It has space group P4/mmm, with a = 4.258 Å (4.243 Å), c = 8.352 Å (8.409 Å), and no atom shifted by more than 0.002 Å within the cell.", "Formation energy: −0.888 eV per atom (−0.887).", "Volume: 18.92 Å³ per atom (18.92).", "Gap: 0.00 eV (0.00)."], "run_times": {"this_calculation": ["The learned potential PET-OMat, finite-difference Hessian to precondition DFT's relaxation, 2 runs (8 atoms): 9 to 10 s each on 4 vCPUs (AMD EPYC)."]}}], "notes_on_the_results": {"notes": ["The relaxed crystal is itself among the listed phases, one from Alexandria.", "No lower state came from starting with parallel spins."]}, "run_times": {"relaxation_and_ground_state": ["The learned potential PET-MAD, first guess at the structure, which DFT may not use (8 atoms): 13 s on 4 vCPUs (AMD EPYC).", "Our DFT code, r²SCAN single point, 5 runs (8 atoms): from 5 s (192 k-points, light settings) to 13 s (192 k-points, spin-polarised, light settings) on 4 vCPUs (AMD EPYC), summing to 48 s.", "Our DFT code, r²SCAN relaxation (8 atoms, 294 k-points, 5 steps): 24 s on 4 vCPUs (AMD EPYC).", "Our DFT code, r²SCAN relaxation (8 atoms, 576 k-points, 5 steps): 11 s on 16 vCPUs (AMD EPYC).", "Our DFT code, r²SCAN single point with band energies (8 atoms, 294 k-points, bands at 158 k-points): 18 s on 4 vCPUs (AMD EPYC).", "Our DFT code, r²SCAN single point with density of states (8 atoms, 128 k-points, 1,024-point k-mesh for the density of states): 18 s on 4 vCPUs (AMD EPYC).", "Our DFT code, r²SCAN+SOC single point with density of states (8 atoms, 128 k-points, 1,024-point k-mesh for the density of states): 18 s on 16 vCPUs (AMD EPYC).", "Together these used 16 vCPU-minutes."]}}